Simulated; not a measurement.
{"formula": "Mn2As2O7", "space_group": "C2/m", "property": "electric field gradients and quadrupole couplings", "method": {"name": "r²SCAN+U (U = 1.7 eV on Mn)", "program": "dft", "known_error": "In our tests on 74 crystals, none a known magnet or with a U, 83 quadrupole couplings lay typically 10% from the measured ones, but small ones can be far off, and in four salts with nearly degenerate d orbitals Fe's Mössbauer splittings were mostly 1.6 to 3 times too large."}, "notes": ["The gradients are for atoms at rest. Vzz is the tensor's principal value of largest size. A coupling is the size of eQVzz/h, for the isotope's tabulated quadrupole moment Q (Stone, IAEA, INDC(NDS)-0833, 2021). A site's number counts its element's sites in the structure's order.", "The gradients are those of the magnetic state, whose order, uneven filling of the orbitals or slight distortion can give a site a gradient or an asymmetry that the structure's symmetry forbids. Where it makes a site's atoms differ, the largest is given. An NQR line leaves out the hyperfine field of that order, which would split it.", "The remaining notes are on the crystal's structure and ground state.", "In our tests on oxides of divalent Mn or Ni, the gap in r²SCAN with a U was mostly too narrow, by up to 1.8 eV.", "r²SCAN+U can choose the wrong magnetic order, or give one to a crystal that really has none."], "caution": "The crystal's structure or ground state is in some doubt; see the notes after the results.", "values": {"sites": {"Mn": {"Vzz_1e21_V_per_m2": 3.25, "asymmetry": 0.44, "isotope": "55Mn", "quadrupole_coupling_size_MHz": 26.0, "highest_NQR_line_MHz": 7.52}, "As": {"Vzz_1e21_V_per_m2": 15.7, "asymmetry": 0.03, "Vzz_axis": "towards a neighbouring O", "isotope": "75As", "quadrupole_coupling_size_MHz": 118, "highest_NQR_line_MHz": 59.0}, "O1": {"Vzz_1e21_V_per_m2": 18.2, "asymmetry": 0.04, "isotope": "17O", "quadrupole_coupling_size_MHz": 11.3, "highest_NQR_line_MHz": 3.38}, "O2": {"Vzz_1e21_V_per_m2": 13.7, "asymmetry": 0.31, "isotope": "17O", "quadrupole_coupling_size_MHz": 8.49, "highest_NQR_line_MHz": 2.5}, "O3": {"Vzz_1e21_V_per_m2": 13.7, "asymmetry": 0.34, "isotope": "17O", "quadrupole_coupling_size_MHz": 8.48, "highest_NQR_line_MHz": 2.49}}}, "structure": {"cell": {"a": 6.78, "b": 8.774, "c": 4.822, "beta": 102.72}, "sites": [["Mn", "4g", 0, 0.3069, 0], ["As", "4i", 0.2308, 0, 0.4055], ["O", "2c", 0, 0, 0.5], ["O", "4i", 0.3949, 0, 0.7213], ["O", "8j", 0.2346, 0.1592, 0.2149]], "relaxed_in": "r²SCAN+U (U = 1.7 eV on Mn)", "starting_structure": "a measured one from the Crystallography Open Database"}, "ground_state": {"method": "r²SCAN+U", "program": "dft", "energy_above_hull_meV_per_atom": 0, "magnetic_order": "antiferromagnetic"}, "notes_on_the_results": {"notes": ["By Löwdin's projections, As's p orbital along the axis of Vzz holds 0.64 electrons, and the two across it 0.66 each on average. These counts move charge from anions to cations, so they compare only between sites with like neighbours, and to about 0.03 electron. In our tests an imbalance of under 0.2 electron followed the gradient poorly.", "The remaining notes are on the crystal's structure and ground state.", "In rougher runs, whose k-points may differ, another magnetic order has nearly the lowest one's energy, and a gap in r²SCAN+U that is about 0.3 eV narrower."]}, "run_times": {"this_property": ["r²SCAN+U single point with electric field gradients (22 atoms, 144 k-points, spin-polarised): 29 s on 16 vCPUs (AMD EPYC).", "r²SCAN+U single point (22 atoms, 144 k-points, spin-polarised): 45 s on 16 vCPUs (AMD EPYC).", "Together these used 20 vCPU-minutes."]}}